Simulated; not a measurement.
{"series": "on bare W(110): a precursor of Al dissociates at its bond to Me", "what_changes": "the rest of the precursor", "about": "These values are gathered from the members' own records, and the series may have further members that aren't given here. A pair of members is compared in the methods that have both. The methods disagree on it if two put it in opposite orders, each by more than any stated margin, and it's otherwise too close to tell if one is within that margin. Signs are counted likewise. A percentage is null where the mean size is within the margin. Agreement between methods doesn't show that they're right.", "quantities": [{"quantity": "the adsorption energy, in eV", "methods_and_checks": ["Plane-wave PAW DFT on slabs in the DFT code, with no zero-point terms. A learned potential proposed the structures, r²SCAN+rVV10 converged them, and any other method is a single point on those. This sort of step missed our check against measurements. Against 10 barriers from the gas to the dissociation of H₂, CH₄ and NH₃ on elemental metals, derived from experiments, r²SCAN+rVV10 was off by 0.34 eV on average (55% of their mean size), and too low in 9. Of 24 differences over 0.3 eV between those cases, r²SCAN+rVV10 had the right sign in 24, and was off by 0.26 eV (35%) on average. Most of the references are for a rigid face, where ours relaxes. That of H₂ on Ru is on the way in from the gas, where ours is a later saddle. No precursor was checked. RPBE has no dispersion term, so can put a state that dispersion binds, as it does a large adsorbed molecule, far too high. The methods' agreement is therefore also counted without it."], "members": [{"member": "AlMe₂(OiPr) monomer", "r²SCAN+rVV10": -2.99, "rev-vdW-DF2": -2.58, "RPBE": -1.04}, {"member": "AlMe₃ monomer", "r²SCAN+rVV10": -2.26, "rev-vdW-DF2": -1.84, "RPBE": -0.54}], "agreement": {"margin": 0.03, "all methods but RPBE": {"on_each_member's_sign": {"agree": 2, "disagree": 0}, "on_each_pair's_order": {"agree": 1, "disagree": 0}}, "all methods": {"on_each_member's_sign": {"agree": 2, "disagree": 0}, "on_each_pair's_order": {"agree": 1, "disagree": 0}}, "rev-vdW-DF2 against r²SCAN+rVV10": {"on_each_member's_sign": {"agree": 2, "disagree": 0}, "on_each_pair's_order": {"agree": 1, "disagree": 0}, "mean_difference": 0.415, "mean_absolute_difference_as_percent_of_the_mean_size": 15.8, "mean_absolute_difference_in_changes_between_members_as_percent_of_their_mean_size": 1.4}, "RPBE against r²SCAN+rVV10": {"on_each_member's_sign": {"agree": 2, "disagree": 0}, "on_each_pair's_order": {"agree": 1, "disagree": 0}, "mean_difference": 1.83, "mean_absolute_difference_as_percent_of_the_mean_size": 69.9, "mean_absolute_difference_in_changes_between_members_as_percent_of_their_mean_size": 31.5}}}, {"quantity": "the reaction energy, in eV", "methods_and_checks": ["Plane-wave PAW DFT on slabs in the DFT code, with no zero-point terms. A learned potential proposed the structures, r²SCAN+rVV10 converged them, and any other method is a single point on those. This sort of step missed our check against measurements. Against 10 barriers from the gas to the dissociation of H₂, CH₄ and NH₃ on elemental metals, derived from experiments, r²SCAN+rVV10 was off by 0.34 eV on average (55% of their mean size), and too low in 9. Of 24 differences over 0.3 eV between those cases, r²SCAN+rVV10 had the right sign in 24, and was off by 0.26 eV (35%) on average. Most of the references are for a rigid face, where ours relaxes. That of H₂ on Ru is on the way in from the gas, where ours is a later saddle. No precursor was checked. RPBE has no dispersion term, so can put a state that dispersion binds, as it does a large adsorbed molecule, far too high. The methods' agreement is therefore also counted without it."], "members": [{"member": "AlMe₂(OiPr) monomer", "r²SCAN+rVV10": -3.57, "rev-vdW-DF2": -3.07, "RPBE": -1.46}, {"member": "AlMe₃ monomer", "r²SCAN+rVV10": -2.92, "rev-vdW-DF2": -2.48, "RPBE": -1.24}], "agreement": {"margin": 0.03, "all methods but RPBE": {"on_each_member's_sign": {"agree": 2, "disagree": 0}, "on_each_pair's_order": {"agree": 1, "disagree": 0}}, "all methods": {"on_each_member's_sign": {"agree": 2, "disagree": 0}, "on_each_pair's_order": {"agree": 1, "disagree": 0}}, "rev-vdW-DF2 against r²SCAN+rVV10": {"on_each_member's_sign": {"agree": 2, "disagree": 0}, "on_each_pair's_order": {"agree": 1, "disagree": 0}, "mean_difference": 0.47, "mean_absolute_difference_as_percent_of_the_mean_size": 14.5, "mean_absolute_difference_in_changes_between_members_as_percent_of_their_mean_size": 9.2}, "RPBE against r²SCAN+rVV10": {"on_each_member's_sign": {"agree": 2, "disagree": 0}, "on_each_pair's_order": {"agree": 1, "disagree": 0}, "mean_difference": 1.9, "mean_absolute_difference_as_percent_of_the_mean_size": 58.4, "mean_absolute_difference_in_changes_between_members_as_percent_of_their_mean_size": 66.2}}}]}